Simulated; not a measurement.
{"material": "amorphous Ge₀.₇Hf₀.₃O₂ on monolayer MoTe₂", "family": "amorphous insulators on monolayer channels", "design": {"channel": "MoTe2", "host": "Ge", "guest": "Hf", "share": 0.3, "nitrogen": 0}, "what": "one periodic stack of amorphous Ge₀.₇Hf₀.₃O₂ and monolayer MoTe₂, with two interfaces", "formula": "Hf15Mo12Ge35H8O104Te24", "method": "A stack is periodic, with one perfect trigonal prismatic sheet of 12 formula units between the two faces of a film of the insulator. The film was melted and quenched alone by the learned potential PET-MAD, with every mass set to 25 u, and four hydrogens on each face, which extra anions balance (two H₂O in an oxide). Restraints kept it within 21 Å, the anions apart, and each hydrogen on an anion near its face. That potential, with D3's dispersion, laid the sheet on the film and set the stack's height. Then r²SCAN+rVV10 relaxed its atoms for up to about eight steps at Γ, and r²SCAN at one other k-point lined up the sheet and the film's middle by the potentials at their atoms. The insulator's edges are medians over 6 cells of the glass alone, which PET-MAD quenched and r²SCAN relaxed. They are from PBE0 with 1/ε∞ of exact exchange, in one snapshot of PET-MAD's zero-point and 300 K vibrations. The sheet is cut from the 2H crystal, as r²SCAN+rVV10 relaxes that. Its edges are the free sheet's in HSE06, each moved as spin–orbit coupling moves r²SCAN's. The code is our DFT code, but for the crystal, the spin–orbit shifts and the glass's ε∞, which are VASP's.", "check_against_measurements": {"summary": "This method failed its check, against 20 barriers for holes by photoemission on MoS₂ and WS₂ of one or more layers. A change of insulator was 1.31 eV off (root mean square), where 0.5 was allowed and predicting no change gives 1.28. The values were 1.0 eV off, and the worst, one each of TiO₂ and ZnO, 2.5 eV. Three changes of channel on silica were 0.95 eV off, against 0.57. Six conduction edges by internal photoemission were from 0.4 eV too low to 1.4 eV too high. These figures are from before hydrogen was tethered to the anions in the melt. The channel's gap, which the barrier for electrons subtracts, is unchecked, as are the density, the permittivity and the bonds.", "properties": {}}, "caveats": ["The barriers rest on the dipoles of the film's faces, which the potential and the assumed amount of hydrogen set, and the standard errors leave that out. The potential feels no long-range field, and nothing keeps a film unpolarised. So a stack's barriers are for the film's middle, between faces whose own can differ by 2 eV. An insulator that is grown on a sheet may meet it quite differently, and its screening of the sheet's gap isn't included.", "A stack has a gap if r²SCAN gives it over 0.3 eV at its one k-point. The others are averaged in, and the mean is unsound if they are the majority.", "By our own rule, a cell is partly crystallised if its cations' strongest Bragg peak is over half a perfect crystal's. Glassy ones have 0.15 to 0.4 of it, and some lie between.", "The hybrid's gaps of these glasses can miss those of real films by about 2 eV either way. Silica's is 9.9 eV against a measured 8.9 (Afanas'ev and Stesmans, 2000).", "The quick quench leaves defects in some films, such as molecules of water, or silicon with under four anions."], "this_stack": {"electron_barrier_ev": 0.648, "hole_barrier_ev": 4.565, "r2scan_gap_at_one_k_point_ev": 1.268}, "mean_of_all_stacks": {"electron_barrier_ev": 0.356, "hole_barrier_ev": 4.856, "percent_with_a_gap": 93.75}, "partly_crystallised": false, "strongest_bragg_peak_of_the_cations": 0.195, "closest_pair_across_without_hydrogen": {"atoms": "Te–O", "angstrom": 2.97}, "hydrogens_on_no_anion": 0, "oxygens_with_two_or_more_hydrogens": 0, "quench_ps": 14.7, "structure_from_learned_potential": {"lattice_angstrom": [[12.271, 0.0, 0.0], [-6.135, 10.627, 0.0], [0.0, 0.0, 26.492]], "sites_fractional": [["Mo", 0.1599, 0.6573, 0.0718], ["Te", 0.8247, 0.3242, 0.0043], ["Te", 0.8273, 0.3253, 0.1397], ["Mo", 0.3251, 0.9903, 0.0724], ["Te", 0.9923, 0.6571, 0.0042], ["Te", 0.9934, 0.6577, 0.1399], ["Mo", 0.1573, 0.1553, 0.0701], ["Te", 0.8266, 0.8242, 0.0037], ["Te", 0.8262, 0.8239, 0.1403], ["Mo", 0.3241, 0.489, 0.0709], ["Te", 0.9909, 0.1568, 0.003], ["Te", 0.9933, 0.158, 0.1391], ["Mo", 0.4932, 0.827, 0.0714], ["Te", 0.1585, 0.4907, 0.003], ["Te", 0.1601, 0.49, 0.1395], ["Mo", 0.4925, 0.3242, 0.0718], ["Te", 0.1588, 0.9885, 0.0033], ["Te", 0.1588, 0.9918, 0.1397], ["Mo", 0.6612, 0.6583, 0.0718], ["Te", 0.3262, 0.3233, 0.0031], ["Te", 0.3219, 0.3198, 0.1374], ["Mo", 0.826, 0.9906, 0.072], ["Te", 0.4932, 0.6585, 0.0046], ["Te", 0.492, 0.6588, 0.1374], ["Mo", 0.6595, 0.1577, 0.0728], ["Te", 0.3257, 0.8247, 0.0038], ["Te", 0.3262, 0.8243, 0.1398], ["Mo", 0.826, 0.4915, 0.0723], ["Te", 0.4914, 0.1564, 0.0054], ["Te", 0.4923, 0.1579, 0.1402], ["Mo", 0.9924, 0.8241, 0.0721], ["Te", 0.6601, 0.491, 0.0042], ["Te", 0.6584, 0.4908, 0.1401], ["Mo", 0.9929, 0.3245, 0.0713], ["Te", 0.6605, 0.9925, 0.0046], ["Te", 0.6594, 0.9907, 0.1402], ["Hf", 0.2867, 0.7776, 0.4863], ["Ge", 0.8622, 0.8632, 0.7053], ["O", 0.41, 0.4805, 0.2245], ["O", 0.9289, 0.6615, 0.5731], ["O", 0.2543, 0.0867, 0.4494], ["Ge", 0.2252, 0.58, 0.6386], ["O", 0.454, 0.3868, 0.7228], ["O", 0.8134, 0.1471, 0.8829], ["O", 0.0441, 0.7429, 0.2969], ["O", 0.6243, 0.0418, 0.5109], ["Ge", 0.1102, 0.4905, 0.5338], ["O", 0.1313, 0.7972, 0.4985], ["O", 0.673, 0.1012, 0.7088], ["Hf", 0.6851, 0.0093, 0.448], ["Ge", 0.4626, 0.6589, 0.4078], ["Ge", 0.5945, 0.1444, 0.6664], ["O", 0.5419, 0.6431, 0.5764], ["O", 0.785, 0.7789, 0.7594], ["Ge", 0.8326, 0.3299, 0.5842], ["O", 0.9766, 0.9872, 0.4181], ["O", 0.1727, 0.2533, 0.4486], ["O", 0.0774, 0.6531, 0.8699], ["O", 0.609, 0.4426, 0.5065], ["Ge", 0.4747, 0.8506, 0.8383], ["O", 0.6158, 0.2509, 0.4396], ["Ge", 0.0616, 0.0222, 0.5767], ["O", 0.9217, 0.2122, 0.6844], ["Hf", 0.6662, 0.5813, 0.3461], ["O", 0.3539, 0.3989, 0.5285], ["O", 0.0195, 0.9914, 0.7172], ["O", 0.5637, 0.9612, 0.3921], ["O", 0.8761, 0.475, 0.7643], ["O", 0.1845, 0.8914, 0.7056], ["O", 0.6567, 0.1904, 0.6064], ["O", 0.0069, 0.6161, 0.6879], ["O", 0.9369, 0.3129, 0.7697], ["O", 0.1441, 0.2819, 0.6276], ["O", 0.8643, 0.3964, 0.3946], ["O", 0.5442, 0.2345, 0.6989], ["O", 0.3536, 0.4985, 0.4039], ["O", 0.8874, 0.0825, 0.27], ["Ge", 0.0738, 0.7413, 0.7307], ["Hf", 0.8548, 0.6, 0.6376], ["O", 0.4576, 0.007, 0.6381], ["O", 0.6944, 0.2006, 0.8088], ["Ge", 0.6197, 0.1256, 0.2874], ["O", 0.3342, 0.7203, 0.8596], ["Hf", 0.7853, 0.5841, 0.7822], ["O", 0.7324, 0.4235, 0.8333], ["O", 0.5362, 0.9598, 0.2901], ["O", 0.4724, 0.7297, 0.347], ["Hf", 0.4661, 0.4625, 0.8406], ["Ge", 0.5083, 0.6677, 0.637], ["Ge", 0.3397, 0.9336, 0.7641], ["O", 0.2028, 0.773, 0.7774], ["Ge", 0.9844, 0.7603, 0.5192], ["O", 0.4429, 0.4037, 0.6309], ["O", 0.334, 0.2425, 0.2746], ["Ge", 0.3053, 0.0111, 0.4075], ["O", 0.5198, 0.1795, 0.2656], ["Ge", 0.201, 0.294, 0.5139], ["O", 0.7835, 0.9399, 0.369], ["Ge", 0.1927, 0.8597, 0.3176], ["Ge", 0.9164, 0.7703, 0.3088], ["O", 0.1573, 0.1463, 0.5375], ["O", 0.0341, 0.1907, 0.8382], ["Hf", 0.283, 0.3502, 0.6762], ["O", 0.5888, 0.195, 0.8947], ["Ge", 0.5822, 0.488, 0.6764], ["Ge", 0.4637, 0.8679, 0.3445], ["O", 0.669, 0.4305, 0.3624], ["O", 0.9735, 0.9287, 0.2985], ["Ge", 0.7024, 0.3193, 0.3847], ["O", 0.4778, 0.2923, 0.8041], ["O", 0.1489, 0.1654, 0.3617], ["Hf", 0.9547, 0.0613, 0.3362], ["O", 0.9868, 0.4662, 0.5734], ["O", 0.7365, 0.1705, 0.242], ["O", 0.6702, 0.5088, 0.6166], ["O", 0.7281, 0.8861, 0.4711], ["O", 0.5004, 0.4939, 0.3163], ["O", 0.421, 0.7349, 0.4527], ["O", 0.8333, 0.4005, 0.6467], ["Hf", 0.1286, 0.3554, 0.801], ["O", 0.6122, 0.5711, 0.7972], ["O", 0.3355, 0.0717, 0.7643], ["O", 0.7651, 0.3428, 0.5284], ["Ge", 0.4085, 0.8537, 0.6619], ["O", 0.5921, 0.6384, 0.6824], ["O", 0.8082, 0.0458, 0.7802], ["O", 0.1502, 0.5309, 0.7922], ["Hf", 0.8114, 0.8135, 0.4326], ["O", 0.0872, 0.4141, 0.4166], ["O", 0.1933, 0.331, 0.739], ["O", 0.6198, 0.6703, 0.4054], ["O", 0.2324, 0.3931, 0.3063], ["Ge", 0.8783, 0.0768, 0.841], ["Ge", 0.4258, 0.2288, 0.7396], ["O", 0.7233, 0.5242, 0.7102], ["O", 0.547, 0.6355, 0.8769], ["O", 0.4241, 0.9562, 0.8198], ["Hf", 0.1907, 0.3603, 0.3797], ["O", 0.2791, 0.1751, 0.6963], ["O", 0.108, 0.4646, 0.6742], ["O", 0.8385, 0.1731, 0.44], ["O", 0.9639, 0.7296, 0.7721], ["Ge", 0.3763, 0.1348, 0.2957], ["O", 0.156, 0.0002, 0.621], ["O", 0.8644, 0.718, 0.4749], ["Hf", 0.9483, 0.4171, 0.7053], ["O", 0.0916, 0.3401, 0.5262], ["Ge", 0.9327, 0.3025, 0.4028], ["O", 0.5767, 0.9561, 0.8846], ["O", 0.8769, 0.2134, 0.5845], ["O", 0.2429, 0.5742, 0.5751], ["O", 0.371, 0.8701, 0.5484], ["Ge", 0.1337, 0.1021, 0.4234], ["Ge", 0.9793, 0.1951, 0.6235], ["O", 0.8229, 0.9231, 0.8604], ["O", 0.3003, 0.812, 0.3359], ["O", 0.3502, 0.5548, 0.6609], ["O", 0.6847, 0.1981, 0.3448], ["O", 0.9795, 0.8966, 0.5384], ["O", 0.2909, 0.4174, 0.8373], ["O", 0.5183, 0.8148, 0.6407], ["O", 0.7802, 0.9409, 0.6865], ["O", 0.9803, 0.2362, 0.3532], ["O", 0.9357, 0.3969, 0.8649], ["Ge", 0.5823, 0.3086, 0.8561], ["Hf", 0.519, 0.4751, 0.5604], ["O", 0.488, 0.1838, 0.5298], ["O", 0.772, 0.6582, 0.2822], ["O", 0.1634, 0.9162, 0.374], ["O", 0.8077, 0.6866, 0.8509], ["O", 0.8484, 0.7305, 0.3706], ["O", 0.1579, 0.5938, 0.4855], ["Hf", 0.695, 0.7657, 0.8242], ["O", 0.263, 0.9844, 0.2736], ["Ge", 0.6212, 0.3084, 0.5006], ["Ge", 0.8375, 0.3525, 0.8097], ["O", 0.2549, 0.7301, 0.6572], ["O", 0.8863, 0.7667, 0.6642], ["O", 0.5168, 0.3798, 0.8926], ["Ge", 0.365, 0.3983, 0.2828], ["Ge", 0.1902, 0.6606, 0.8281], ["O", 0.3577, 0.9279, 0.4401], ["Ge", 0.6601, 0.1151, 0.8668], ["O", 0.5621, 0.8067, 0.8023], ["Ge", 0.1552, 0.016, 0.6859], ["O", 0.4289, 0.8941, 0.7256], ["Hf", 0.507, 0.045, 0.5557], ["O", 0.4045, 0.1202, 0.3605], ["Ge", 0.8008, 0.0767, 0.7171], ["O", 0.9518, 0.0443, 0.611], ["H", 0.4884, 0.555, 0.2328], ["H", 0.7092, 0.906, 0.3482], ["H", 0.7981, 0.1448, 0.2526], ["H", 0.8742, 0.017, 0.2467], ["H", 0.5166, 0.6521, 0.908], ["H", 0.8933, 0.7472, 0.8595], ["H", 0.9103, 0.3203, 0.8844], ["H", 0.0177, 0.564, 0.8762]]}, "structure_after_r2scan": {"lattice_angstrom": [[12.271, 0.0, 0.0], [-6.135, 10.627, 0.0], [0.0, 0.0, 26.492]], "sites_fractional": [["Mo", 0.1176, 0.6752, 0.0641], ["Te", 0.7801, 0.3406, 0.9964], ["Te", 0.7827, 0.3422, 0.1334], ["Mo", 0.2787, 0.0054, 0.0651], ["Te", 0.9487, 0.6746, 0.9968], ["Te", 0.9497, 0.6752, 0.1318], ["Mo", 0.1147, 0.1725, 0.0629], ["Te", 0.7808, 0.8411, 0.9964], ["Te", 0.7826, 0.8424, 0.1334], ["Mo", 0.2779, 0.5039, 0.0639], ["Te", 0.9466, 0.1735, 0.9966], ["Te", 0.9485, 0.1746, 0.1313], ["Mo", 0.4474, 0.8441, 0.0647], ["Te", 0.1142, 0.5075, 0.9958], ["Te", 0.1145, 0.5073, 0.1324], ["Mo", 0.447, 0.3437, 0.065], ["Te", 0.1144, 0.0056, 0.9956], ["Te", 0.1134, 0.0079, 0.1326], ["Mo", 0.6181, 0.6758, 0.0654], ["Te", 0.2819, 0.3406, 0.9953], ["Te", 0.2757, 0.3368, 0.1316], ["Mo", 0.7792, 0.0062, 0.0647], ["Te", 0.449, 0.6752, 0.9985], ["Te", 0.4463, 0.6735, 0.1314], ["Mo", 0.616, 0.176, 0.0656], ["Te", 0.2821, 0.8426, 0.996], ["Te", 0.281, 0.8409, 0.1332], ["Mo", 0.7821, 0.5068, 0.0645], ["Te", 0.4466, 0.1751, 0.9987], ["Te", 0.4465, 0.1753, 0.1328], ["Mo", 0.9476, 0.8423, 0.0644], ["Te", 0.6163, 0.5097, 0.9975], ["Te", 0.6173, 0.508, 0.1326], ["Mo", 0.9475, 0.3425, 0.0642], ["Te", 0.6148, 0.0106, 0.9975], ["Te", 0.6138, 0.0078, 0.1332], ["Hf", 0.2949, 0.7492, 0.5016], ["Ge", 0.8628, 0.8597, 0.7069], ["O", 0.4249, 0.4471, 0.2247], ["O", 0.9445, 0.6695, 0.5791], ["O", 0.279, 0.0972, 0.4595], ["Ge", 0.2273, 0.5815, 0.6318], ["O", 0.4578, 0.3875, 0.72], ["O", 0.8025, 0.1395, 0.8767], ["O", 0.0679, 0.7333, 0.3181], ["O", 0.6444, 0.0483, 0.5158], ["Ge", 0.1068, 0.4786, 0.5304], ["O", 0.1546, 0.7918, 0.5107], ["O", 0.6789, 0.1033, 0.7016], ["Hf", 0.7151, 0.0195, 0.454], ["Ge", 0.475, 0.6424, 0.418], ["Ge", 0.6, 0.1492, 0.6604], ["O", 0.5553, 0.6451, 0.5741], ["O", 0.7857, 0.7718, 0.76], ["Ge", 0.8391, 0.332, 0.5877], ["O", 0.9921, 0.9766, 0.4226], ["O", 0.1751, 0.2373, 0.4524], ["O", 0.0795, 0.6495, 0.8623], ["O", 0.6286, 0.4574, 0.504], ["Ge", 0.4732, 0.8338, 0.8273], ["O", 0.6486, 0.2549, 0.4447], ["Ge", 0.0788, 0.0282, 0.5769], ["O", 0.9318, 0.205, 0.6844], ["Hf", 0.6826, 0.5713, 0.3536], ["O", 0.369, 0.4093, 0.525], ["O", 0.0186, 0.9916, 0.7188], ["O", 0.5684, 0.9511, 0.4084], ["O", 0.8746, 0.4688, 0.765], ["O", 0.1838, 0.8947, 0.7078], ["O", 0.6715, 0.2125, 0.6027], ["O", 0.0144, 0.6169, 0.6906], ["O", 0.9297, 0.2998, 0.7678], ["O", 0.1497, 0.2781, 0.6275], ["O", 0.8873, 0.3965, 0.3908], ["O", 0.5483, 0.2376, 0.6942], ["O", 0.3732, 0.4813, 0.4112], ["O", 0.9047, 0.0668, 0.2755], ["Ge", 0.0763, 0.7431, 0.7325], ["Hf", 0.8611, 0.598, 0.6417], ["O", 0.4718, 0.0267, 0.624], ["O", 0.6856, 0.1933, 0.8038], ["Ge", 0.642, 0.1093, 0.2946], ["O", 0.3318, 0.7046, 0.8484], ["Hf", 0.7856, 0.5771, 0.7835], ["O", 0.7284, 0.4121, 0.8341], ["O", 0.5652, 0.9444, 0.303], ["O", 0.4898, 0.7206, 0.3595], ["Hf", 0.4639, 0.4594, 0.8414], ["Ge", 0.5165, 0.6729, 0.6338], ["Ge", 0.3477, 0.932, 0.7504], ["O", 0.211, 0.768, 0.7707], ["Ge", 0.0052, 0.7627, 0.5249], ["O", 0.4487, 0.4035, 0.6282], ["O", 0.3756, 0.2468, 0.2953], ["Ge", 0.3393, 0.0145, 0.4269], ["O", 0.535, 0.1564, 0.2766], ["Ge", 0.2173, 0.2937, 0.5152], ["O", 0.797, 0.9382, 0.3767], ["Ge", 0.2135, 0.8555, 0.3374], ["Ge", 0.9358, 0.756, 0.3196], ["O", 0.1962, 0.1624, 0.5479], ["O", 0.0293, 0.1809, 0.8332], ["Hf", 0.2889, 0.3571, 0.6749], ["O", 0.5691, 0.1715, 0.8884], ["Ge", 0.5861, 0.4869, 0.6747], ["Ge", 0.4852, 0.86, 0.3572], ["O", 0.672, 0.4106, 0.3646], ["O", 0.9918, 0.9132, 0.3084], ["Ge", 0.7231, 0.3118, 0.3867], ["O", 0.4774, 0.2912, 0.8007], ["O", 0.1677, 0.1503, 0.3663], ["Hf", 0.9713, 0.0483, 0.3415], ["O", 0.0006, 0.463, 0.5764], ["O", 0.7552, 0.1572, 0.2482], ["O", 0.6791, 0.5076, 0.6161], ["O", 0.7521, 0.8937, 0.4789], ["O", 0.5265, 0.515, 0.3188], ["O", 0.4195, 0.709, 0.4635], ["O", 0.8497, 0.4058, 0.6507], ["Hf", 0.1266, 0.3487, 0.7998], ["O", 0.6122, 0.5623, 0.7981], ["O", 0.3489, 0.0723, 0.7606], ["O", 0.7916, 0.3693, 0.5305], ["Ge", 0.4052, 0.858, 0.6369], ["O", 0.5942, 0.637, 0.68], ["O", 0.7969, 0.0349, 0.7774], ["O", 0.1339, 0.5189, 0.7812], ["Hf", 0.8243, 0.8079, 0.4411], ["O", 0.114, 0.4161, 0.4142], ["O", 0.1966, 0.3348, 0.7371], ["O", 0.6344, 0.6612, 0.4168], ["O", 0.2593, 0.3873, 0.3109], ["Ge", 0.8721, 0.0711, 0.8375], ["Ge", 0.4308, 0.2286, 0.7364], ["O", 0.7263, 0.5247, 0.71], ["O", 0.5476, 0.6323, 0.8778], ["O", 0.4388, 0.9457, 0.8035], ["Hf", 0.211, 0.3474, 0.3824], ["O", 0.2796, 0.1772, 0.6961], ["O", 0.1165, 0.4626, 0.6683], ["O", 0.8664, 0.1854, 0.4446], ["O", 0.9646, 0.724, 0.7743], ["Ge", 0.4035, 0.1276, 0.312], ["O", 0.1544, 0.9903, 0.6238], ["O", 0.8839, 0.7138, 0.4812], ["Hf", 0.9677, 0.4248, 0.709], ["O", 0.1033, 0.3349, 0.527], ["Ge", 0.9579, 0.3052, 0.4023], ["O", 0.5722, 0.937, 0.8745], ["O", 0.8826, 0.2139, 0.585], ["O", 0.2489, 0.5884, 0.5658], ["O", 0.3855, 0.8519, 0.5655], ["Ge", 0.1504, 0.0886, 0.4282], ["Ge", 0.985, 0.1931, 0.6227], ["O", 0.82, 0.9188, 0.8577], ["O", 0.3236, 0.8113, 0.3555], ["O", 0.3539, 0.5556, 0.6519], ["O", 0.7048, 0.1809, 0.3532], ["O", 0.0155, 0.9123, 0.5323], ["O", 0.2884, 0.4175, 0.8355], ["O", 0.525, 0.8171, 0.6373], ["O", 0.7831, 0.9362, 0.6843], ["O", 0.0027, 0.226, 0.3575], ["O", 0.9408, 0.3914, 0.8602], ["Ge", 0.5745, 0.2966, 0.8536], ["Hf", 0.532, 0.4777, 0.5595], ["O", 0.508, 0.2048, 0.5284], ["O", 0.7973, 0.6385, 0.2922], ["O", 0.1941, 0.912, 0.3965], ["O", 0.8067, 0.6788, 0.8517], ["O", 0.8577, 0.7239, 0.3796], ["O", 0.1459, 0.582, 0.4817], ["Hf", 0.6949, 0.7583, 0.8251], ["O", 0.2773, 0.9801, 0.2941], ["Ge", 0.6479, 0.3269, 0.5018], ["Ge", 0.8315, 0.3408, 0.8082], ["O", 0.2523, 0.728, 0.6496], ["O", 0.8927, 0.7656, 0.6668], ["O", 0.509, 0.3676, 0.8903], ["Ge", 0.3957, 0.3983, 0.2878], ["Ge", 0.1867, 0.6503, 0.8196], ["O", 0.3911, 0.9485, 0.4733], ["Ge", 0.6466, 0.0982, 0.8599], ["O", 0.5592, 0.783, 0.7942], ["Ge", 0.1553, 0.019, 0.6881], ["O", 0.4269, 0.9064, 0.7033], ["Hf", 0.502, 0.0449, 0.5428], ["O", 0.4366, 0.1091, 0.3768], ["Ge", 0.8007, 0.0728, 0.7142], ["O", 0.9588, 0.0444, 0.6051], ["H", 0.4965, 0.5316, 0.225], ["H", 0.7258, 0.8979, 0.354], ["H", 0.8177, 0.1315, 0.257], ["H", 0.8946, 0.0088, 0.249], ["H", 0.5179, 0.6518, 0.9088], ["H", 0.8912, 0.7352, 0.8632], ["H", 0.9088, 0.3278, 0.8865], ["H", 0.0203, 0.5624, 0.8721]]}, "definitions": "The barrier for holes is the channel's valence edge less the insulator's, and that for electrons is the insulator's conduction edge less the channel's. By our own rule, the glass's valence edge passes over one filled level for every 20 anions, which in oxides usually puts it 0.2 to 0.7 eV under the highest, and with nitrogen can put it further. Its conduction edge passes over up to as many empty levels that are spread over fewer than ten atoms.", "run_times": ["r²SCAN and HSE06 on the channel in our DFT code, 2 runs (3 to 12 atoms): 17 to 235 s each on 16 vCPUs (AMD EPYC, Intel Xeon).", "melt, quench and vibrations of the glass with PET-MAD, 6 runs (111 atoms): 2,242 to 2,909 s each on 4 vCPUs (AMD EPYC).", "r²SCAN relaxation of the glass in our DFT code, 6 runs (111 atoms): 162 to 898 s each on 16 vCPUs (AMD EPYC).", "levels of the glass in our DFT code, once with HSE06 and twice with dielectric-dependent PBE0, 6 runs (111 atoms): 508 to 974 s each on 16 vCPUs (AMD EPYC).", "melt and quench of the film with PET-MAD, 16 runs (162 atoms): 1,627 to 1,963 s each on 4 vCPUs (AMD EPYC, Intel Xeon).", "relaxation of the sheet on the film with PET-MAD and D3, 16 runs (198 atoms): 439 to 811 s each on 4 vCPUs (AMD EPYC, Intel Xeon).", "r²SCAN+rVV10 relaxation of the stack in our DFT code, 16 runs (198 atoms): 137 to 409 s each on 16 vCPUs (AMD EPYC)."]}